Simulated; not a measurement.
{"formula": "Mg8Ir2Ag", "space_group": "C2/m", "property": "Bader charges", "method": {"name": "r²SCAN, with Bader's analysis of the density", "program": "our DFT code", "known_error": "In our tests on over 100 crystals, our DFT code's and VASP's mean charges of an element differed by 0.01 e in the median, and by about 0.3 e at most, in perchlorates, where our DFT code's match a calculation with all the electrons."}, "notes": ["Sites are numbered by element in the order of the structure's list, and are given only where an element's atoms differ by 0.05 e or more.", "A Bader charge is not an oxidation state: in a salt it's usually smaller, and in an alloy it also counts how the atoms share the space.", "Our own script averages the atoms' charges, and gives any maximum of the density on a bond between two like atoms of a non-metal or metalloid to those atoms.", "Electrons between the atoms, as in an electride, count as an atom's unless the density has a maximum there.", "The values leave out spin–orbit coupling."], "values": {"mean_charges_e": {"Mg": 1.46, "Ir": -4.42, "Ag": -2.88}, "charges_of_unlike_sites_e": {"Mg1": 1.48, "Mg2": 1.5, "Mg3": 1.5, "Mg4": 1.38}, "mean_basin_volumes_Å3": {"Mg": 7.1, "Ir": 49.4, "Ag": 45.2}}, "structure": {"cell": {"a": 14.552, "b": 4.402, "c": 6.75, "beta": 111.74}, "sites": [["Mg", "4i", 0.1203, 0, 0.4571], ["Mg", "4i", 0.1779, 0, 0.9182], ["Mg", "4i", 0.3333, 0, 0.7635], ["Mg", "4i", 0.4629, 0, 0.2647], ["Ir", "4i", 0.2924, 0, 0.3351], ["Ag", "2a", 0, 0, 0]], "relaxed_in": "r²SCAN", "starting_structure": "a calculated one from the Alexandria database"}, "ground_state": {"method": "r²SCAN", "program": "our DFT code", "energy_above_hull_meV_per_atom": 44, "magnetic_order": "none"}, "run_times": {"this_property": ["Our DFT code, r²SCAN single point with Bader charges (11 atoms, 432 k-points): 9 s on 16 vCPUs (AMD EPYC)."]}}